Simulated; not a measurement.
{"step": "Hf(NH3)CpCl3* → Hf(HCl)(NH2)CpCl2*", "abbreviations": {"Cp": "cyclopentadienyl, C5H5"}, "face": "HfN(100)", "about": "Part of a network of reactions for the thermal atomic layer deposition of HfN on itself. The slab was cut from the crystal at rev-vdW-DF2's lattice (a = 4.529 Å), and is 6.9 Å thick, with its lowest 50% of atoms held and Hf and N outermost. In rev-vdW-DF2 it had the lowest surface energy of 6 endings with the film's own formula, of 6 low-index faces that aren't polar, each in its smallest cell. In rev-vdW-DF2's tests of this slab with Cl, CO and an adatom, a finer k-mesh than the energies' moved an energy of adsorption by up to 0.02 eV (1.1%), a wider cell (where the site was the same) by 0.01 eV (0.6%), and more held layers by 0.07 eV (3.0%), where the percentages are of those energies' mean size. Its low work function can bring the program's warning of density in the vacuum, but 7.5 Å more vacuum moved the energies of NH₃, NH₂ and Br by at most 0.001 eV (0.1% of their binding). Vibrations are taken on a rigid slab, so by the reduced mass the stretch of a bond to one of its N, other than H's, can be a quarter or more too low.", "method": "Plane-wave PAW DFT in our DFT code. rev-vdW-DF2 made the structures and vibrations, from starts that learned potentials proposed, and r²SCAN+rVV10, optB88-vdW and RPBE are single points on those structures. optB88-vdW is close kin to rev-vdW-DF2, so their agreement shows little, and RPBE has no dispersion, so it binds large fragments too weakly. A star marks what is adsorbed. Each fragment is alone in its cell on a clean face, where a film that grows is crowded and rough. Energies are electronic, with no zero-point energy unless they say so. The slab is Hf60N60, with its lowest 60 atoms held, in a cell of 1.54 nm² by 25 Å, with a dipole correction. Its k-mesh is 2×2 shifted for structures and 3×3 shifted for energies, which are extrapolated from a Gaussian smearing of 0.2 eV. Each energy had a search for lower electronic states. rev-vdW-DF2's also tested for a magnet, and the other methods have spin only where it found one. Wavenumbers are with the slab held still, so by the reduced mass the stretch of a bond to one of its atoms is too low, by up to about half where that atom is much the lighter. Reactants and products are each at their lowest found, and apart, from runs that aren't among those timed here. Atoms count as bonded within 1.22 times the sum of their covalent radii plus 0.1 Å, and hollows of different stacking aren't told apart.", "search": "The learned potential PET-MAD began 18 scans and 40 guesses with the bonds half made, and refined the lowest, which it also tried at 24 other places. Another learned potential climbed from 32 copies of the lowest tops. A second search began from a low pose of Hf(NH3)CpCl3* that DFT had relaxed. DFT tried 1 of the lowest paths, and a lower one may exist. Moves between sites and conformers are taken to be faster than the step. One calculator jumped between all these structures, which is the likely cause of any warning on its trajectory's energy.", "known_errors": ["Against 15 barriers of small molecules on Ru, Rh, Ir and NiAl, derived from measurements (three are those of functionals that match molecular beams, one of them RPBE), the mean absolute error was 0.41 eV (46% of the mean size) in rev-vdW-DF2, 0.50 (55%) in r²SCAN+rVV10, 0.35 (39%) in optB88-vdW and 0.16 (18%) in RPBE. On average rev-vdW-DF2 put the 7 from the gas 0.56 eV (77%) too low, the 5 splittings on the surface 0.29 eV (31%) too low and the 3 recombinations 0.28 eV (22%) too high. In rev-vdW-DF2, 29 differences between them of over 0.2 eV (0.87 on average) were 58% off, and 86% had the right sign. So rev-vdW-DF2 missed our pass mark (0.2 eV and 25%, with differences under 50% off and 85% right in sign). RPBE met it. Trends between faces are barely tested. No measured case had a halogen, a precursor or a large ligand, or was on Mo or a silicide.", "In all 26 whole reactions that were checked against tabulated enthalpies (of metal halides, carbonyls and RuO₄), all four methods put the way from the gaseous precursor to the film too far uphill, by a mean 1.6 to 1.9 eV a molecule (47% to 57% of the mean size). Their spread doesn't show this error, and how it's shared among the steps is unknown.", "A random 162 steps were searched again on PET-MAD alone, about three times as hard and from another seed. In rev-vdW-DF2 its top was over 0.1 eV lower (about 14% of a typical barrier) in 24, and that much higher in 11. Only 10 of the lower ones were converged saddles that lead to the products, and those were at most 0.5 eV lower.", "As a test of the program alone, VASP made r²SCAN+rVV10 single points on the same structures for 1099 steps of smaller fragments without spin. Its barriers differed from our DFT code's by a mean 0.004 eV (0.6% of their mean size), and by at most 0.03."], "outcome": "The top is a saddle that was converged on DFT's forces, with a negative curvature along its mode. DFT relaxations from its two sides gave the structures before and after it. Those could stop at 0.05 eV/Å, so either may be a shelf and no true minimum.", "top_above_the_reactants_eV": {"rev-vdW-DF2": 2.05, "r²SCAN+rVV10": 2.25, "optB88-vdW": 2.14, "RPBE": 1.81, "range": "0.44 eV, 21% of their mean size (0.20 eV without RPBE)"}, "rates": {"about": "By transition-state theory, at kT/h over the highest in free energy of the top and the two sides, with no tunnelling, diffusion or count of equivalent paths. Where two fragments meet, a constant is per site, and is to be multiplied by both coverages. The adsorbate's atoms vibrate harmonically on a rigid slab, with imaginary modes and those under 50 cm⁻¹ raised to that, which understates the entropy of what is loosely bound.", "°C": [200, 300, 400], "forward": {"rev-vdW-DF2_zero_point_change_to_the_top_eV": 0.04, "rev-vdW-DF2_prefactor_over_the_top_at_300_°C_per_s": "8.0e+11", "log10_rate_constant_per_s": {"rev-vdW-DF2": [-10.3, -6.4, -3.8], "r²SCAN+rVV10": [-12.4, -8.2, -5.3], "optB88-vdW": [-11.2, -7.2, -4.5], "RPBE": [-7.8, -4.4, -2.0], "range": [4.6, 3.8, 3.3], "range_without_RPBE": [2.1, 1.8, 1.5]}}}, "in_rev-vdW-DF2": {"apart": {"Hf(NH3)CpCl3*": "Hf to 4 Hf and 1 N; C to 1 Hf (×3); Cl to 1 Hf (×3)"}, "along_the_path": {"before": {"eV_against_the_top_on_the_structures_mesh": -0.22, "parting_N15–H16_Å": 1.03, "forming_Cl12–H16_Å": 2.44, "bonded": "Hf to 4 Hf and 1 N; C to 1 Hf; H to 1 Hf; Cl to 1 Hf (×2)"}, "top": {"eV_against_the_top_on_the_structures_mesh": 0.0, "parting_N15–H16_Å": 1.11, "forming_Cl12–H16_Å": 1.85, "bonded": "Hf to 4 Hf and 1 N; C to 1 Hf; H to 1 Hf; Cl to 1 Hf (×2); N to 1 Hf"}, "after": {"eV_against_the_top_on_the_structures_mesh": -1.1, "parting_N15–H16_Å": 3.45, "forming_Cl12–H16_Å": 1.37, "bonded": "Hf to 4 Hf and 1 N; C to 1 Hf; Cl to 1 Hf (×3); N to 1 Hf"}}, "at_the_top": {"bonds_to_the_slab_Å": {"Hf1–N(s)": [2.26], "Hf1–Hf(s)": [3.23, 3.27, 3.38, 3.47], "C4–Hf(s)": [2.62], "H5–Hf(s)": [2.26], "Cl13–Hf(s)": [2.55], "Cl14–Hf(s)": [2.51], "N15–Hf(s)": [2.62]}, "own_bonds_Å": {"Hf1–C2": 2.56, "Hf1–C4": 2.5, "C2–C4": 1.43, "Hf1–C6": 2.54, "C4–C6": 1.44, "Hf1–C8": 2.59, "C6–C8": 1.41, "Hf1–C10": 2.59, "C2–C10": 1.41, "C8–C10": 1.43, "Hf1–Cl13": 2.58, "Hf1–Cl14": 2.61, "Hf1–N15": 2.4}, "bader_charge_e": -0.77, "bader_charges_e": {"Hf1": 1.95, "C2": -0.12, "C4": -0.35, "C6": -0.18, "C8": -0.12, "C10": -0.12, "Cl12": -0.7, "Cl13": -0.7, "Cl14": -0.69, "N15": -1.24}, "work_function_eV": {"clean": 2.87, "with_it": 4.04}, "d_band_centre_of_the_bonded_atoms_when_clean_eV": 1.44, "largest_move_of_a_slab_atom_Å": 0.17, "wavenumbers_cm-1": "54i 53 56 68 82 95 112 118 136 156 167 190 204 216 228 243 252 276 279 287 353 426 583 592 637 666 774 802 821 828 862 900 917 983 1013 1053 1062 1123 1232 1293 1341 1363 1414 1432 1502 1533 2011 2925 3113 3148 3158 3167 3260 3386", "structure_Å": "Hf1 0.00 0.00 2.39; C2 -1.93 -1.24 3.52; H3 -2.93 -0.81 3.46; C4 -1.35 -2.10 2.54; H5 -1.95 -2.71 1.85; C6 -0.05 -2.46 3.02; H7 0.64 -3.14 2.52; C8 0.16 -1.80 4.24; H9 1.06 -1.83 4.85; C10 -1.00 -1.03 4.55; H11 -1.11 -0.38 5.41; Cl12 1.69 0.68 5.11; Cl13 -2.01 1.62 2.55; Cl14 1.20 2.32 2.47; N15 2.34 -0.52 2.50; H16 2.24 -0.13 3.54; H17 3.02 0.14 2.09; H18 2.79 -1.44 2.60; Hf(s) -1.97 1.37 0.01; Hf(s) 1.17 2.18 -0.04; Hf(s) -1.19 -1.76 -0.05; Hf(s) 1.95 -0.98 -0.05; N(s) 0.01 0.22 0.14"}}, "notes": ["Hf(HCl)(NH2)CpCl2* has no energy, as it relaxed to HfH(NH2)CpCl2* + Cl*.", "Past the top further bonds part, to give Hf(NH2)CpCl2* + HCl*, so the path doesn't end at the equation's products, and any backward rate follows only from detailed balance."], "doubts": ["Some of these results are doubtful; see the notes after them."], "notes_on_the_results": {"doubts": ["Hf(NH3)CpCl3* has a ring that lies on the slab, and holds its Hf by only one carbon, so it's well on the way to splitting."]}, "run_times": ["a search for a fragment's poses with the learned potential PET-MAD (138 atoms): 745 s on 16 vCPUs (Intel Xeon).", "a search for a step's saddles with the learned potential PET-MAD, 2 runs (138 atoms): 2,384 to 5,753 s each on 16 vCPUs (AMD EPYC).", "rev-vdW-DF2 search for a saddle and its ends in our DFT code, with the learned potential PET-MAD choosing the steps, 2 runs (138 atoms): 5,156 to 6,048 s each on 16 vCPUs (Intel Xeon).", "rev-vdW-DF2 relaxation of a slab in our DFT code (120 atoms): 125 s on 16 vCPUs (AMD EPYC).", "a run of our DFT code that needed more memory, 2 runs (120 to 138 atoms): 202 to 1,107 s each on 16 vCPUs (AMD EPYC, Intel Xeon).", "rev-vdW-DF2 single point on a slab in our DFT code, with a search for lower electronic states, 2 runs (120 to 138 atoms): 822 to 928 s each on 32 vCPUs (AMD EPYC).", "r²SCAN+rVV10 single point on a slab in our DFT code, with a search for lower electronic states, 2 runs (120 to 138 atoms): 686 to 899 s each on 16 vCPUs (AMD EPYC, Intel Xeon).", "optB88-vdW single point on a slab in our DFT code, with a search for lower electronic states, 2 runs (120 to 138 atoms): 198 to 219 s each on 16 vCPUs (AMD EPYC).", "RPBE single point on a slab in our DFT code, with a search for lower electronic states, 2 runs (120 to 138 atoms): 162 to 286 s each on 16 vCPUs (AMD EPYC, Intel Xeon).", "rev-vdW-DF2 single point on a slab in our DFT code, with a search for lower electronic states (120 atoms): 70 s on 16 vCPUs (AMD EPYC).", "searches for saddles and their ends with a learned potential, and not DFT (138 atoms): 13 s on one shared H100.", "rev-vdW-DF2 force constants of an adsorbate by finite differences in our DFT code, 3 runs (138 atoms): 1,466 to 4,063 s each on 16 vCPUs (AMD EPYC, Intel Xeon)."]}